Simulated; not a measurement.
{"formula": "BaSb(PO4)2", "space_group": "P-3", "property": "altermagnetism and spin splitting", "method": {"name": "r²SCAN", "program": "dft", "known_error": "Its classing of a given order agreed with a second analysis for all 137 antiferromagnets in our tests, so it is as sure as the calculated order and structure."}, "notes": ["These values belong to the calculated collinear order, which may well not be the real one, and another order would have others.", "The values leave out spin–orbit coupling.", "The remaining notes are on the crystal's structure and ground state.", "r²SCAN can choose the wrong magnetic order, or give one to a crystal that really has none."], "caution": "The crystal's structure or ground state is in some doubt; see the notes after the results.", "structure": {"cell": {"a": 4.948, "c": 7.962}, "sites": [["Ba", "1a", 0, 0, 0], ["Sb", "1b", 0, 0, 0.5], ["P", "2d", "1/3", "2/3", 0.2667], ["O", "2d", "1/3", "2/3", 0.0766], ["O", "6g", 0.0561, 0.3541, 0.3301]], "relaxed_in": "r²SCAN", "starting_structure": "a calculated one from the Alexandria database"}, "values": {"is_altermagnet": false, "largest_spin_moment_within_a_sphere_μB": 0.19}, "ground_state": {"method": "r²SCAN", "program": "dft", "energy_above_hull_meV_per_atom": 82, "magnetic_order": "antiferromagnetic", "kind_of_order_is_decided_in_this_method": false}, "notes_on_the_results": {"notes": ["In the calculated order, spins are parallel out to 4.95 Å, and opposed in all of the Sb–Sb pairs at 7.96 Å and in none at 8.57 Å. The real crystal's pattern can be another.", "It isn't an altermagnet, since a translation takes one spin's atoms to the other's, which makes the two spins' bands the same at every k-point. None of the orders that were searched is one.", "The remaining notes are on the crystal's structure and ground state.", "The magnetic order is undecided, since the lowest states are too close to rank with confidence.", "The gap depends on the order: in r²SCAN and on the same k-points, another state, with a net moment of 1.0 μB per formula unit, has a gap that is 0.17 eV narrower.", "In r²SCAN, a gap as narrow as this crystal's is often half the real one, or less.", "By the formula's charges, its Sb has a partly filled s shell, so in the real crystal those ions may split into two valences, and have no moments. In our tests the lowest forms of BaBiO₃, SrBiO₃ and BiO₂ had two Bi sites and no moments."]}}